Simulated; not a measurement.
{"film": "amorphous In–Ga–Zn oxide (In:Ga:Zn = 4:1:1)", "defect": "a proton", "series": "Protons in whole cells of amorphous In–Ga–Zn oxides, from film to film", "method": "Plane-wave PAW DFT in our DFT code, at the one k-point (¼, ¼, ¼) and at the film's own fixed lattice. r²SCAN found the structures, with the middle of a smooth cutoff at 330 eV in the searches and then at 540 eV. HSE06, DD-PBE0 and HISS are single points at those structures, at 510 eV. DD-PBE0 has 1/ε∞ = 0.257 of exact exchange, by the film's calculated ε∞, and HISS is a double range-separated hybrid. An even number of electrons was relaxed without spin, and then tested for a lower magnetic state in r²SCAN, but not in the hybrids. \"HSE06, relaxed\" has each structure converged again in HSE06. The search alone was at the k-point (½, ½, ½). A site is named by the metals about its O in the perfect film. The proton was relaxed from three starts on every O, and from more on the lower ones, with no anneal of the film. The hydride was relaxed in holes throughout the cell, and again about the lowest. A minimum or a hop wasn't kept if its atoms that move over 0.5 Å are 20 or more, and form a chain across the cell, and so join their own images. A glass can relax for good when it's disturbed. So at low or limiting minima the defect was undone and the film relaxed, and any gain of over 0.05 eV was added back there, and at each minimum that is nearer to that film than to the first. That test can miss a gain, so a low site may still owe some of its depth to one. It can also find a gain that a form hadn't taken, which puts that form too high. At −1, H was also searched throughout the cell as a hydroxyl beside two electrons that metals trap, mostly by drawing two metals together as the O between them made way. That search was at (¼, ¼, ¼), and passed over any form whose undoing left the glass itself lower. Each such form has its own correction for images. It had no hops, so how fast it arises is unknown. Hops between those minima were then tried in rounds, the likeliest to carry the flow first, by nudged elastic bands or from guessed saddles, and each saddle was converged and relaxed down both sides. It gets the lesser of their gains, and lies no lower than either. A converged elastic band also joins its own ends, at its top, and a low one that failed to was run longer, with twice the images. A band can step over a narrow saddle or a gain, or pass through a minimum or a hop that spans the cell, and so may join its ends too low. The search paired only minima whose O lie within 3.5 Å in the perfect film, and tried at most two hops between two O. But the film can shift two O together, so a last stage also allowed pairs whose O lie further apart, and any hop that was guessed to be low. It tried those that were likely to lower the way across, in up to six rounds. The long-range barrier is the top of the lowest way that was found from a site to its own periodic image, over the cell's lowest site, without the zero-point energy. The diffusivity D is that of one defect in equilibrium on the whole periodic network, as the mean of three axes. The search aims at the lowest way in any direction, so D is often that of one channel, which repeats from cell to cell. Rates are from harmonic transition-state theory with quantum modes and no thermal expansion, times Skodje and Truhlar's tunnelling factor for a parabolic barrier. A prefactor is one saddle's rate divided by exp(−barrier/kT), so it includes the zero-point energy, which the barrier leaves out. Every method's rate has r²SCAN's prefactor, in which any other mode within 15 cm⁻¹ of zero counts as 15. The modes are the whole cell's, at the search's settings. A site's share of the time includes its vibrations' free energy, and a rate from the lowest site counts only for that site's share. Only the sites and saddles that matter most were converged at 540 eV, and have their own hybrids and modes. The rest keep the search's energies, moved as those moved on average, though a hybrid can reorder them by a few tenths of an eV. A linear fit of ours, of the hybrids' energies to interatomic distances, then picked any further minima of charge +1 that a hybrid might put under the lowest, and up to three of those were converged too. One was passed over if it lay in another relaxed film, or if its own or a neighbour's undoing showed a gain in r²SCAN, or by that fit one of over half its depth in a hybrid. No value is the fit's. It also picked saddles to converge, where their assumed heights made a hybrid's way across seem too low or too high. A step's free energy is never taken as lower than that of either end. Where unconverged minima more than halved D in that way, the weightiest were converged too. A missed hop would make D too low, and a missed deeper site too high. A real film also has rarer and deeper sites than one cell, and other defects that trap, so fewer defects should move more slowly there. A formation energy has the Fermi level at the same method's conduction edge, with the atoms at rest, counts O from ½O₂ and H from ½H₂, and has Kumagai and Oba's correction for a charge's images, as the mean over the cell's converged structures at that charge. The level is the Fermi level at which the lowest forms that were found at the two charges tie, wherever they lie in the cell. It's counted from that edge, so one in the gap is negative. D at the edge is for the Fermi level at the conduction edge, if the proton freely becomes the cell's lowest hydride or, where that was searched, its lowest hydroxyl beside two trapped electrons, which are assumed not to move. It counts H's own three modes in each. A hydride can in fact hop, which may raise it by several decades where the (+1/−1) level is in the gap, while a lower form at −1 would lower it. In, Ga and Zn count as bonded to O within 2.65, 2.35 and 2.5 Å, and to H within 2.45, 2.2 and 2.25. A bond to O is broken or made if it passes that by 0.15 Å on both sides. Each quantity is over those cells that have it.", "film's_making": "The film is modelled by 7 cubic, periodic and stoichiometric cells of 174 atoms, with no surface and no hydrogen of their own. A learned potential cooled each from a melt, at 10 K/ps from 1,900 to 700 K, at no pressure. 1 more of this film's cells was dropped for beginning to crystallise. r²SCAN relaxed the cells to zero pressure, though a cube keeps a shear stress of about 1 GPa, and aged them: it put a vacancy (neutral, and +2) or a proton at each O, or a hydride beside each metal atom, relaxed, undid that and relaxed again, and kept any form that was over 0.04 eV lower with no O–O or metal–metal bond. A wider search can still find lower ones. A sputtered or ALD film isn't made so, and its structure may differ.", "known_errors": {"sites": "In six cells of different compositions, r²SCAN's search for the proton went on with more starts at every O and about 70% more hops, which lowered the lowest site in one, by 0.06 eV. An anneal by a learned potential, of 32 ps at up to 900 K, then led to a deeper site in two, by 0.12 and 0.18 eV (9 and 15% of the long-range barrier), or in all six, by up to 0.5, if changes that span the cell count. None of those cells was of lowered density. Some of a site's depth in a hybrid may be a gain of the film's that r²SCAN lacks. The remaining tests were of defects at single sites in such films. Forms in five compositions were relaxed again in cells eight times as large, in r²SCAN at the lower cutoff and with no new search. Some bare vacancies then gave their electrons to the band, and fell by 0.4 to 1.5 eV (30% of r²SCAN's gap or more), so the small cell can hold forms that a film wouldn't. They were all three neutral ones whose filled level lay within 0.3 eV of the conduction edge, three of 13 from there to 0.7, and seven of nine at +1 within 0.6, but none of 13 deeper forms. With electrons kept at the defect, 39 levels moved by 0.05 eV (root mean square; 4% of that gap), and 81 formation energies by 0.06, but 20 others, in which more than five atoms move over 0.5 Å, by 0.18 (15%). At the same structures, 16 r²SCAN levels differed in VASP by 0.04 eV, and 40 formation energies by 0.07 (root mean squares; 3 and 5% of the gap). From each method's conduction edge, 29 levels lay on average 0.57 eV higher in r²SCAN than in the RPA with G₀W₀'s edge, and 0.40 higher in HSE06 (19 and 14% of G₀W₀'s gap). DD-PBE0's and HISS's differed from the RPA's by 2 and 5% of it (root mean squares), though their gaps are 17% wider. Those tests were made before the hydroxyl was searched at −1. With about twice the starts its energy stayed within 0.05 eV at 17 of 24 sites, fell at six, by up to 0.3 eV (about 25% of r²SCAN's gap), and rose at one, by 0.4. A site then also starts from the whole cell's other minima, which lowered about one in eight, by a median of 0.3 eV and up to 1.2. Others may be missed by as much. In cells eight times as large, 20 forms with two electrons trapped beside one H were relaxed again too. Five of the nine whose filled level lay over r²SCAN's conduction edge or within 0.3 eV of it gave them to the band, but none of 11 deeper ones. With their electrons kept, their levels moved by 0.05 eV (root mean square; 3% of r²SCAN's gap). With the hydroxyl, 13 r²SCAN levels differed in VASP by 0.02 eV (2% of the gap), and 11 lay on average 0.57 eV over the RPA's, HSE06's 0.36 over, DD-PBE0's 0.04 under and HISS's 0.06 over (19, 12, 1 and 2% of G₀W₀'s gap). The correction for images puts its whole charge at the H, which by a model of two point charges lowers its level by about 0.02 eV.", "diffusion": "In six cells of different compositions, r²SCAN's search went on with more starts at every O and about 70% more hops, but within its limits on which minima it pairs. That moved the barrier by at most 0.04 eV (3%), and D at 300 °C by at most 0.4 of a decade. An anneal by a learned potential, of 32 ps at up to 900 K, then led to a deeper site in two, by 0.12 and 0.18 eV (9 and 15% of the barrier, and about a decade in D), or in all six, by up to 0.5, if changes that span the cell count. In 14 cells the lowest site and the two weightiest saddles were converged again in a cell eight times as large, in r²SCAN at the lower cutoff and with no new search. The heights of 27 saddles moved by 0.12 eV (root mean square; 9% of the mean barrier), and by up to 0.3, while 1 didn't converge. None of those cells was of lowered density. Some of a site's depth in a hybrid may be a gain of the film's that r²SCAN lacks. The remaining tests were of single hops in such films. At the full cutoff and with opposite finite differences, 12 hops' r²SCAN prefactors moved by 0.08 of a decade (root mean square; 20%), but the harmonic approximation itself wasn't tested. At the same structures, 31 r²SCAN barriers differed in VASP by 0.05 eV (root mean square; 6%). Against the RPA at the same structures, 36 barriers of defects with H were on average 12% lower in r²SCAN, and 7 to 8% in HSE06 and DD-PBE0, while HISS's scattered by 12%. For 24 of bare vacancies, the root mean square difference was 5% in HSE06 and DD-PBE0, 10% in r²SCAN and 14% in HISS."}, "lab_check": {"sites": "We found no measured thermodynamic level or formation energy of this defect in an amorphous film, so those and their trends with composition are unchecked. r²SCAN and HSE06 make H a shallow donor in crystalline ZnO, In₂O₃ and β-Ga₂O₃, as H or muonium is observed to be, while DD-PBE0 and HISS put its (+1/−1) level 0.3 eV under β-Ga₂O₃'s conduction edge. In dense amorphous InGaZnO₄ each method makes the lowest H⁺ stabler than the lowest H⁻ up to the conduction edge, in all eight cells, and in HSE06 no neutral atom was stable at any of 58 sites, as measured carriers and muons imply. A hydroxyl beside two trapped electrons, which was searched after that check, is stabler than the cell's lowest H⁺ at the edge in one of them in DD-PBE0 and HISS, and in none in r²SCAN or HSE06. With no bar set, H⁻'s filled level there (at the 50 or so sites where it stood out from the valence band) was on average 27% shallower in HSE06 than a measured state that grows with H but may be OH's, and 3 to 6% deeper in HISS and DD-PBE0. Five of hydrogen's harmonic wavenumbers in crystalline ZnO and In₂O₃ were 5.3% from measured ones in r²SCAN (root mean square, with the stretches' anharmonicity taken out), which just misses our bar of 5%. HSE06's gap of amorphous InGaZnO₄ is 21% under measured ones, and DD-PBE0's and HISS's are 8 to 9% over.", "diffusion": "For H⁺ in crystalline In₂O₃, HSE06's diffusivity at 450 °C was 6 times the measured one, within our bar of 30 times, but its activation energy was 44% (0.21 eV) too high, which misses our bar of 25%. In amorphous InGaZnO₄, HSE06's diffusivity (a geometric mean of eight cells) was off from four measured ones by a factor of 12 (from the logarithms' root mean square), within the bar of 30, being about 12 times too low at 100 °C and 19 times too high at 400. Its activation energy was 54% (0.44 eV) over the slope through those four, which misses the bar of 25%, and the other methods' were 46 to 68% over. The search was widened after the first comparison, in which HSE06 had a factor of 14 and 61%. The four are from one study, by way of a later paper's figure, of films rich in H whose ratio we took to be 1:1:1, and don't lie on one line: deuterium's slope up to 200 °C is 0.89 eV, and H's from 300 °C is 1.29. In crystalline ZnO, where we set no bar as measured slopes disagree, HSE06's diffusivity at 300 °C was about 85 times two measured ones, which traps may lower. Models of films' anneals and transistors' drift that were built on like calculations have missed their tests against measurements."}, "density_g/cm³": 6.37, "cells": 7, "the level (+1/−1) between a cell's lowest forms, with H⁻ alone at −1, from the conduction edge, in eV": {"cells": 7, "mean": {"r²SCAN": 1.23, "HSE06": 1.1, "DD-PBE0": 0.77, "HISS": 0.75, "HSE06, relaxed": 1.05}, "standard_deviation": {"r²SCAN": 0.16, "HSE06": 0.19, "DD-PBE0": 0.19, "HISS": 0.22, "HSE06, relaxed": 0.17}, "least": {"r²SCAN": 1.07, "DD-PBE0": 0.59, "HISS": 0.48, "HSE06, relaxed": 0.88}, "most": {"r²SCAN": 1.48, "HSE06": 1.37, "DD-PBE0": 1.04, "HISS": 1.05, "HSE06, relaxed": 1.27}}, "the level (+1/−1) between a cell's lowest forms, with the lower of H⁻ and a hydroxyl beside two trapped electrons, from the conduction edge, in eV": {"cells": 7, "mean": {"r²SCAN": 0.97, "HSE06": 0.81, "DD-PBE0": 0.49, "HISS": 0.53, "HSE06, relaxed": 0.76}, "standard_deviation": {"r²SCAN": 0.13, "HSE06": 0.11, "DD-PBE0": 0.11, "HISS": 0.15, "HSE06, relaxed": 0.12}, "least": {"r²SCAN": 0.74, "HSE06": 0.61, "DD-PBE0": 0.3, "HISS": 0.37, "HSE06, relaxed": 0.54}, "most": {"r²SCAN": 1.09, "HSE06": 0.97, "DD-PBE0": 0.66, "HISS": 0.8}, "note": "In 4 of those cells it rests on a trap that is shallow in r²SCAN, and half or more of such forms ionised in a larger cell."}, "a cell's lowest formation energy at charge +1, with the Fermi level at the conduction edge, in eV": {"cells": 7, "mean": {"r²SCAN": -1.55, "HSE06": -1.45, "DD-PBE0": -1.13, "HSE06, relaxed": -1.4}, "standard_deviation": {"r²SCAN": 0.18, "HSE06": 0.24, "DD-PBE0": 0.24, "HISS": 0.3, "HSE06, relaxed": 0.22}, "least": {"r²SCAN": -1.76, "HSE06": -1.84, "DD-PBE0": -1.53, "HISS": -1.74, "HSE06, relaxed": -1.74}, "most": {"r²SCAN": -1.34, "HSE06": -1.25}}, "a cell's lowest formation energy at charge −1 as H⁻, with the Fermi level at the conduction edge, in eV": {"cells": 7, "mean": {"HSE06": 0.75, "DD-PBE0": 0.41, "HISS": 0.29, "HSE06, relaxed": 0.69}, "standard_deviation": {"r²SCAN": 0.19, "HSE06": 0.18, "DD-PBE0": 0.18, "HISS": 0.2, "HSE06, relaxed": 0.15}, "least": {"r²SCAN": 0.63, "HSE06": 0.55, "DD-PBE0": 0.21, "HISS": 0.02, "HSE06, relaxed": 0.52}, "most": {"DD-PBE0": 0.74, "HISS": 0.63}}, "the long-range barrier at charge +1, in eV": {"cells": 7, "mean": {"r²SCAN": 1.3, "HSE06": 1.36, "DD-PBE0": 1.37, "HISS": 1.53, "HSE06, relaxed": 1.34}, "standard_deviation": {"r²SCAN": 0.2, "HSE06": 0.27, "DD-PBE0": 0.27, "HISS": 0.28, "HSE06, relaxed": 0.25}, "least": {"r²SCAN": 0.95}, "most": {"r²SCAN": 1.55, "HSE06": 1.69, "DD-PBE0": 1.69, "HISS": 1.98, "HSE06, relaxed": 1.67}}, "D's activation energy from 100 to 400 °C, in eV": {"cells": 7, "mean": {"r²SCAN": 1.2, "HSE06": 1.29, "DD-PBE0": 1.3, "HISS": 1.45, "HSE06, relaxed": 1.29}, "standard_deviation": {"r²SCAN": 0.24, "HSE06": 0.25, "DD-PBE0": 0.26, "HISS": 0.3, "HSE06, relaxed": 0.24}, "least": {"r²SCAN": 0.79, "HSE06": 0.9, "DD-PBE0": 0.9}, "most": {"r²SCAN": 1.43, "HSE06": 1.63, "DD-PBE0": 1.64, "HISS": 1.92, "HSE06, relaxed": 1.58}}, "the formation energy at charge +1 at the top of the lowest way of hops across a cell, with the Fermi level at the conduction edge, in eV": {"cells": 7, "mean": {"r²SCAN": -0.25, "HSE06": -0.09, "DD-PBE0": 0.24, "HISS": 0.32, "HSE06, relaxed": -0.06}, "standard_deviation": {"r²SCAN": 0.09, "HSE06": 0.13, "DD-PBE0": 0.13, "HISS": 0.07, "HSE06, relaxed": 0.11}, "least": {"r²SCAN": -0.42, "HSE06": -0.34, "DD-PBE0": 0.0, "HISS": 0.24, "HSE06, relaxed": -0.27}, "most": {"r²SCAN": -0.16, "HSE06": 0.04, "DD-PBE0": 0.37, "HISS": 0.43, "HSE06, relaxed": 0.07}}, "log10 of D, in cm²/s, at 100 °C": {"cells": 7, "mean": {"r²SCAN": -17.8, "HSE06": -18.8, "DD-PBE0": -18.9, "HISS": -20.8, "HSE06, relaxed": -18.7}, "standard_deviation": {"r²SCAN": 2.4, "HSE06": 2.7, "DD-PBE0": 2.7, "HISS": 3.3, "HSE06, relaxed": 2.6}}, "log10 of D, in cm²/s, at 200 °C": {"cells": 7, "mean": {"r²SCAN": -14.4, "HSE06": -15.1, "DD-PBE0": -15.2, "HISS": -16.7, "HSE06, relaxed": -15.0}, "standard_deviation": {"r²SCAN": 1.7, "HSE06": 2.0, "DD-PBE0": 2.0, "HISS": 2.5, "HSE06, relaxed": 1.9}}, "log10 of D, in cm²/s, at 300 °C": {"cells": 7, "mean": {"r²SCAN": -12.2, "HSE06": -12.7, "DD-PBE0": -12.8, "HISS": -14.0, "HSE06, relaxed": -12.6}, "standard_deviation": {"r²SCAN": 1.3, "HSE06": 1.5, "DD-PBE0": 1.5, "HISS": 1.9, "HSE06, relaxed": 1.5}}, "log10 of D, in cm²/s, at 400 °C": {"cells": 7, "mean": {"r²SCAN": -10.6, "HSE06": -11.0, "DD-PBE0": -11.1, "HISS": -12.1, "HSE06, relaxed": -10.9}, "standard_deviation": {"r²SCAN": 1.0, "HSE06": 1.2, "DD-PBE0": 1.2, "HISS": 1.6, "HSE06, relaxed": 1.2}}, "log10 of D at the edge, in cm²/s, at 100 °C": {"cells": 7, "mean": {"r²SCAN": -17.8, "HSE06": -18.8, "DD-PBE0": -18.9, "HISS": -20.8, "HSE06, relaxed": -18.7}, "standard_deviation": {"r²SCAN": 2.4, "HSE06": 2.7, "DD-PBE0": 2.7, "HISS": 3.3, "HSE06, relaxed": 2.6}}, "log10 of D at the edge, in cm²/s, at 200 °C": {"cells": 7, "mean": {"r²SCAN": -14.4, "HSE06": -15.1, "DD-PBE0": -15.2, "HISS": -16.7, "HSE06, relaxed": -15.0}, "standard_deviation": {"r²SCAN": 1.7, "HSE06": 2.0, "DD-PBE0": 2.0, "HISS": 2.5, "HSE06, relaxed": 1.9}}, "log10 of D at the edge, in cm²/s, at 300 °C": {"cells": 7, "mean": {"r²SCAN": -12.2, "HSE06": -12.7, "DD-PBE0": -12.8, "HISS": -14.0, "HSE06, relaxed": -12.6}, "standard_deviation": {"r²SCAN": 1.3, "HSE06": 1.5, "DD-PBE0": 1.5, "HISS": 1.9, "HSE06, relaxed": 1.5}}, "log10 of D at the edge, in cm²/s, at 400 °C": {"cells": 7, "mean": {"r²SCAN": -10.6, "HSE06": -11.0, "DD-PBE0": -11.1, "HISS": -12.1, "HSE06, relaxed": -10.9}, "standard_deviation": {"r²SCAN": 1.0, "HSE06": 1.2, "DD-PBE0": 1.2, "HISS": 1.6, "HSE06, relaxed": 1.2}}, "r²SCAN's_energy_at_charge_+1,_over_its_cell's_mean,_by_the_metals_about_the_O_eV": {"In2Zn": "-0.45, with a standard deviation of 0.21 over 29 sites", "In3": "-0.30, with a standard deviation of 0.26 over 89 sites", "In2Ga": "-0.11, with a standard deviation of 0.31 over 93 sites", "In2Zn2": "-0.10, with a standard deviation of 0.38 over 23 sites", "InGaZn": "-0.07, with a standard deviation of 0.23 over 28 sites", "InGaZn2": "0.01, with a standard deviation of 0.39 over 14 sites", "In3Zn": "0.08, with a standard deviation of 0.35 over 113 sites", "InGa2": "0.09, with a standard deviation of 0.29 over 14 sites", "In2GaZn": "0.12, with a standard deviation of 0.36 over 59 sites", "In4": "0.14, with a standard deviation of 0.33 over 121 sites", "In3Ga": "0.17, with a standard deviation of 0.37 over 67 sites", "InGa2Zn": "0.23, with a standard deviation of 0.29 over 11 sites", "In2Ga2": "0.34, with a standard deviation of 0.39 over 18 sites"}}